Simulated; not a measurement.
{"formula": "Cs2NaFeF6", "space_group": "Fm-3m", "property": "band gap", "method": {"name": "HSE06, without phonons or spin–orbit coupling", "program": "dft", "known_error": "In our tests on 44 magnetic insulators of 3d metals, HSE06 missed the measured gap, mostly an edge of absorption, by 0.7 eV on average, and was usually too wide."}, "notes": ["Whether the gap is direct is judged in the zone of the magnetic cell, which is twice as large as the crystal's primitive cell and folds its bands.", "Excitations within a partly filled d shell can absorb light far below this gap.", "The remaining notes are on the crystal's structure and ground state.", "The measured crystal that matches it was made under high pressure, and may be only metastable at normal pressure.", "r²SCAN+U can choose the wrong magnetic order, or give one to a crystal that really has none."], "values": {"band_gap_eV": 5.31, "gap_type": "direct", "least_direct_gap_eV": 5.31, "sizes_of_the_largest_moments_within_atomic_spheres_μB": {"Fe": 4.14}}, "structure": {"cell": {"a": 8.721}, "sites": [["Cs", "8c", 0.25, 0.25, 0.25], ["Na", "4a", 0, 0, 0], ["Fe", "4b", 0.5, 0.5, 0.5], ["F", "24e", 0.275, 0, 0]], "relaxed_in": "r²SCAN+U (U = 2.5 eV on Fe)", "starting_structure": "a measured one from the Crystallography Open Database"}, "ground_state": {"method": "r²SCAN+U", "program": "dft", "energy_above_hull_meV_per_atom": 0, "band_gap_eV": 3.98, "magnetic_order": "antiferromagnetic"}, "run_times": {"this_property": ["HSE06 single point with band energies (20 atoms, 3×3×3 k-mesh, bands at 5 k-points, spin-polarised): 43 s on 16 vCPUs (AMD EPYC)."]}}